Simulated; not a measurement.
{"formula": "Sr3ErRhO6", "space_group": "R-3c", "property": "electronic permittivity and Born charges", "method": {"name": "HSE06 perturbation theory, with the ions held, on the structure from r²SCAN", "program": "our DFT code", "known_error": "In our tests of HSE06 on 19 crystals without moments, the electronic permittivity was typically 2% from the measured one, and at worst 35% too low, but no tested crystal had 4f in the core."}, "notes": ["The indices and the reflectance, at normal incidence, hold well below the gap and above the vibrations, and the polarisability is by Clausius and Mossotti's relation. A single permittivity is a mean over directions, and the single index and the reflectance follow from the mean electronic permittivity. The principal indices are listed lowest first, and the birefringence is their spread.", "Tensors have x along a and y in the plane of a and b, and a Born tensor is that of the atom at its site's listed position, with a row for each direction of the field.", "The structure's stability wasn't tested in HSE06.", "The remaining notes are on the crystal's structure and ground state.", "Er is calculated as trivalent, with its 4f electrons held in the core, so their moment and levels are left out. Its PAW file is pslibrary's, regenerated with an added f projector that was set by agreement with VASP.", "The gap in r²SCAN is usually too narrow, but the 4f levels that are left out, above all Pr's and Tb's, can really lie inside a wide gap, and make the real one narrower still."], "values": {"electronic_permittivity": 4.1, "refractive_index": 2.02, "principal_refractive_indices": [1.97, 1.97, 2.13], "birefringence": 0.16, "reflectance_below_the_gap": 0.115, "electronic_polarisability_Å3_per_formula_unit": 18.8, "electronic_permittivity_tensor": [[3.88, 0, 0], [0, 3.88, 0], [0, 0, 4.54]], "born_charges_e": [{"site": "Sr", "mean": 2.62, "tensor": [[2.67, 0, 0], [0, 2.88, 0.35], [0, 0.26, 2.32]]}, {"site": "Er", "mean": 3.46, "tensor": [[2.25, 0, 0], [0, 2.25, 0], [0, 0, 5.88]]}, {"site": "Rh", "mean": 1.61, "tensor": [[1.43, -0.01, 0], [0.01, 1.43, 0], [0, 0, 1.97]]}, {"site": "O", "mean": -2.16, "tensor": [[-1.7, 0.41, -0.17], [0.34, -2.3, 0.34], [-0.21, 0.39, -2.47]]}]}, "structure": {"cell": {"a": 9.762, "c": 11.264}, "sites": [["Sr", "18e", 0.3694, 0, 0.25], ["Er", "6a", 0, 0, 0.25], ["Rh", "6b", 0, 0, 0], ["O", "36f", 0.022, 0.1778, 0.3863]], "relaxed_in": "r²SCAN", "starting_structure": "a calculated one from the Materials Project"}, "ground_state": {"method": "r²SCAN", "program": "our DFT code", "energy_above_hull_meV_per_atom": 0, "magnetic_order_without_4f_moments": "none"}, "run_times": {"this_property": ["Our DFT code, HSE06 single point (22 atoms, 3×3×3 k-mesh): 83 s on 16 vCPUs (AMD EPYC).", "Our DFT code, HSE06 DFPT permittivity and Born charges with their ground state (22 atoms, 3×3×3 k-mesh): 3.5 min on 32 vCPUs (AMD EPYC).", "Together these used 2.2 vCPU-hours."]}}